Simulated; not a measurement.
{"formula": "ZrNi", "space_group": "Cmcm", "property": "relaxed structure and ground state", "method": {"name": "BLYP", "program": "dft", "in_general": "The crystal is relaxed with density functional theory in a plane-wave PAW code, using BLYP, a GGA functional, with spin. DFT starts from a learned potential's guess (PET-MAD or PET-OMat) where that lies near the starting structure, and from the starting structure too where the guess goes far. A few collinear magnetic orders are tried wherever a moment survives, and the relaxation keeps the starting symmetry unless such an order lowers it. All this is at 0 K, for perfectly ordered crystals, without zero-point energy, spin–orbit coupling, a Hubbard U or long-range dispersion forces."}, "values": {"volume_Å3_per_atom": 17.44, "density_g_per_cm3": 7.14, "formation_energy_eV_per_atom": -0.537, "band_gap_eV": 0.0, "magnetic_order": "none"}, "structure": {"cell": {"a": 3.373, "b": 10.102, "c": 4.095}, "sites": [["Zr", "4c", 0, 0.1384, 0.25], ["Ni", "4c", 0, 0.4148, 0.25]], "relaxed_in": "BLYP", "starting_structure": "a measured one from the Crystallography Open Database", "before_relaxation": {"space_group": "Cmcm", "cell": {"a": 3.268, "b": 9.937, "c": 4.101}, "sites": [["Zr", "4c", 0, 0.1391, 0.25], ["Ni", "4c", 0, 0.4183, 0.25]]}}, "measured": ["Measured at an unlisted temperature: a = 3.268 Å, b = 9.937 Å and c = 4.101 Å (Kirkpatrick et al., Acta Crystallographica 15, 252, 1962; COD 2310219). The relaxed volume is 4.8% larger. In the measured cell, the relaxed fractional coordinates put every atom within 0.04 Å of its measured place."], "notes_on_the_results": {"notes": ["Relaxed ZrNi: space group Cmcm, 4 atoms in the primitive cell, 17.44 Å³ per atom, 7.14 g/cm³", "Neighbours: Zr has 7 Ni (4 at 2.71, 1 at 2.79 and 2 at 2.82 Å) and 8 Zr (2 at 3.37, 2 at 3.47 and 4 at 3.48 Å). Ni has 2 Ni at 2.68 Å and 7 Zr (4 at 2.71, 1 at 2.79 and 2 at 2.82 Å).", "Formation energy: −0.537 eV per atom, from hcp Zr (space group P6_3/mmc) and ferromagnetic fcc Ni (space group Fm-3m).", "Magnetism: no moments. No lower state came from starting with parallel or opposed spins.", "Band gap (BLYP): none, so it is a metal. The density of states at the Fermi level, averaged over about 0.1 eV, is 0.61 per eV per atom."]}, "run_times": {"this_calculation": ["BLYP single point, 10 runs: from 5 s (4 atoms, 480 k-points, light settings) to 31 s (8 atoms, 240 k-points, spin-polarised, light settings) on 4 vCPUs, summing to 3.2 min.", "BLYP relaxation (4 atoms, 576 k-points, 7 steps): 28 s on 4 vCPUs (AMD EPYC).", "BLYP relaxation (4 atoms, 3,000 k-points, 7 steps): 31 s on 16 vCPUs (AMD EPYC).", "BLYP single point with band energies (4 atoms, 648 k-points, bands at 490 k-points): 8 s on 4 vCPUs (AMD EPYC).", "Together these used 23 vCPU-minutes."]}}